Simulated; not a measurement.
{"stack_from_the_bottom_up": "Ir(111) | about 12 N atoms per nm² | Ir(111)", "subject": "The electrical resistance and the adhesion of a join that holds foreign atoms, such as an etch, a precursor or the air leaves, as at the floor of a via in a chip's wiring.", "series": ["Conductors on both sides of about 12 N atoms per nm² (what changes is the conductor)", "N between two crystals of Ir(111) (what changes is its amount)", "About 12 foreign atoms per nm² between two crystals of Ir(111) (what changes is their element)"], "method": {"structure": "Plane-wave PAW r²SCAN in our DFT code, at 0 K, with a smooth cutoff centred on 570 eV and no spin–orbit coupling. The slab has 97 atoms and 58 Å², with vacuum beyond it and a dipole correction. Its crystals share one plane lattice, at which each bulk was relaxed along the normal. Each lead's outer planes keep that bulk's spacing, and the upper ones move as one block. The rest was relaxed with 12 k-points in the plane and 0.2 eV of Gaussian smearing, without spin.", "search": "The learned potentials PET-MAD-XS and PET-MAD proposed forms, in 900 relaxations and short anneals. Those varied each crystal's translation and twin, the foreign atoms' places, and the number of each lead's atoms at its face (by whole formula units), which come from or go to its bulk. 4 of 4 independent searches ended within 0.01 J/m² of PET-MAD's lowest. r²SCAN relaxed 13 forms, and the lowest that kept both leads' crystals whole is given, whose start PET-MAD had put 0.07 J/m² over its own. The faces, their orientation and the repeat were chosen, and the foreign atoms were kept at the join and from forming a gas's molecules, so their loss wasn't tried.", "resistance": "Landauer transmission at zero bias between two semi-infinite perfect crystals, from plane-wave PAW DFT in our DFT code, in r²SCAN, PBEsol, LAK (the meta-GGA of Lebeda, Aschebrock and Kümmel) and PBEsol+SOC (with spin–orbit coupling), all on one structure. The junction's potential comes from a slab of 187 atoms, with about 15 Å or more of each crystal, k-points that span 38 Å or more, a Gaussian smearing of 0.1 eV and no search for lower electronic states. Each crystal's potential comes from a bulk run of its own. The plane waves fade out smoothly around 570 eV in r²SCAN, 480 eV in PBEsol, 570 eV in LAK and 480 eV in PBEsol+SOC. The conductance per area, G, is averaged over the electrons' energies at 300 K, with the atoms at rest, and is summed over 100 inequivalent k-points in r²SCAN, on a fixed mesh of 14×14. With G₁ and G₂ the perfect crystals' ballistic conductances, the specific resistance is 1/G − (1/G₁ + 1/G₂)/2, a formula that takes the arriving electrons' directions to be randomised. 1 fΩ m² is 10⁻¹⁵ Ω m².", "adhesion": "The work of separation is the least that was found for a cut at the join, with the foreign atoms free to take any place on either face, so a fast crack may need more. The leads' atoms only relax after each such move, though that can rebuild a face. None comes from or goes to the bulk on parting, so the faces keep any vacancies of the join. The potentials relaxed 1,000 partings, and r²SCAN their best 4. Those came from two independent searches, whose works agreed within 0.01 J/m². They tried other places for the foreign atoms only in cuts that ran among them or within about a plane of the nearest, though then from any depth, and only relaxed the other cuts. Each half keeps the stack's plane lattice, and was shaken and relaxed by r²SCAN, with no other search for reconstructions. The energies are single points with 28 k-points and 0.15 eV of smearing, extrapolated to none, each with a search for lower electronic states, which tries other magnetic orders in r²SCAN only. PBEsol and RPBE use r²SCAN's structures, scaled evenly to their own mean volume of the two leads."}, "checks_and_errors": {"resistance": "This method missed its lab check. On sharp joins of 27 pairs of elemental metals, the main method differed from the resistances measured in cold, mostly sputtered multilayers by a factor of 1.8 on average, with 16 too high, and several off by over threefold. A magnet counted by a quarter of the sum of its two spins' resistances. Without the 4 pairs that mix most in those samples the mean factor was 1.6. Where two pairs' measurements differ by over 75%, it ordered them rightly 83% of the time. Through a layer of h-BN it was many orders of magnitude under the one measurement, whose transferred sheet may not have been in clean contact. We found no usable measurement for a conducting liner, a residue or a compound's join. As a second code, SIESTA with TBtrans repeated 88 of our smaller junctions in PBEsol, on the same structures and by the same formula. Of those, 53 had a liner or residue, and 81 were drawn at random. It gave no result on 2 more. It hadn't finished 2 more. Our DFT code's whole resistance differed from SIESTA's by a median 1.9%, and by at most 17%.", "adhesion": "Works of adhesion missed our lab check, on 12 similar pairs, nearly all with Cu. Clean cells at 0 K differed from the measurements, most of which were made hot, by 99% of their size on average (10 too high).", "our_tests_of_these_stacks": "In 12 stacks, longer leads with refined k-points moved the resistance by under 4%, but by 9% through graphene. In eight, denser k-points moved the work by under 1%. The structure is far less sure. Nearly tied forms have differed twofold in resistance. In ten such joins a repeat of 1.6 to 2 times the area, with nearly the same amount, changed the resistance by a median 11% and by up to 33%. It changed the work by a median 11% and by up to 43%, except that the weakest join's doubled. Those changes include any misses of the searches. In 12 drawn at random, a search of twice the effort from another seed ended over 0.01 J/m² lower twice and higher twice, by up to 0.09 J/m² (about 4% of a typical work). ", "limits": "A join with foreign atoms is in the lowest form that was found with the conductors' faces free to rearrange, and not as a process would leave it. Leads of one conductor are aligned or twinned, so their clean join has no ordinary grain boundary and little or no resistance, whereas two conductors' has its own. The repeat is too small for wide islands. Semilocal functionals can make an oxide or a halide conduct too well."}, "layers_in_r²SCAN": {"lower Ir": {"crystal": "fcc", "surface_cells": 9, "principal_strains_in_the_plane_percent": [0.0, 0.0], "strain_along_the_normal_percent": 0.0}, "N": {"atoms": {"N": 7}, "atoms_per_nm2": 12.1, "range_of_their_heights_A": 0.74}, "upper Ir": {"crystal": "fcc", "surface_cells": 9, "principal_strains_in_the_plane_percent": [0.0, 0.0], "strain_along_the_normal_percent": 0.0, "least_angle_between_its_closest_rows_and_those_of_the_crystal_below_deg": 0, "orientation": "the lower lead's"}, "the_conductor's_atoms_at_the_join_beyond_two_perfect_faces": 0}, "resistance": {"by_method": {"r²SCAN": {"specific_resistance_fOhm_m2": 1.04, "conductance_per_fOhm_m2": 0.6363, "perfect_crystal's_ballistic_conductance_per_fOhm_m2": 1.9, "percent_of_channels_reflected": 66.4, "change_in_the_resistance_on_every_other_k_point_percent": 2.7}, "PBEsol": {"specific_resistance_fOhm_m2": 0.956, "conductance_per_fOhm_m2": 0.6742, "perfect_crystal's_ballistic_conductance_per_fOhm_m2": 1.9, "percent_of_channels_reflected": 64.4, "change_in_the_resistance_on_every_other_k_point_percent": 2.4}, "LAK": {"specific_resistance_fOhm_m2": 1.15, "conductance_per_fOhm_m2": 0.5915, "perfect_crystal's_ballistic_conductance_per_fOhm_m2": 1.86, "percent_of_channels_reflected": 68.2, "change_in_the_resistance_on_every_other_k_point_percent": 2.2}, "PBEsol+SOC": {"specific_resistance_fOhm_m2": 1.02, "conductance_per_fOhm_m2": 0.6378, "perfect_crystal's_ballistic_conductance_per_fOhm_m2": 1.81, "percent_of_channels_reflected": 64.8, "change_in_the_resistance_on_every_other_k_point_percent": 2.5}}, "range_across_methods_as_percent_of_their_mean": 18.9, "what_it_adds_to_a_via_of_10_by_10_nm_in_r²SCAN_ohm": 10.4}, "adhesion": {"the weakest cut": {"work_of_separation_J_m2": {"r²SCAN": 2.15, "PBEsol": 2.23, "RPBE": 1.18}, "N_atoms_on_each_half": {"lower": 3, "upper": 4}, "outer_layers_of_each_relaxed_half_ending_at_its_face": {"lower": "9 Ir / 9 Ir / 3 N", "upper": "9 Ir / 9 Ir / 4 N"}, "work_functions_of_the_parted_faces_in_r²SCAN_eV": {"lower half": 5.92, "upper half": 6.1}}}, "other_low_forms": [{"r²SCAN_energy_over_the_given_form_J_m2": 0.01, "the_conductor's_atoms_at_the_join_beyond_two_perfect_faces": -1, "r²SCAN_specific_resistance_fOhm_m2": 1.13}, {"upper_lead's_orientation": "turned by 180° about the normal from the given form's", "r²SCAN_energy_over_the_given_form_J_m2": 0.014, "r²SCAN_specific_resistance_fOhm_m2": 1.09}], "with_copper_for_comparison": {"Cu(111) | about 12 N atoms per nm² | Cu(111)": {"specific_resistance_fOhm_m2": {"r²SCAN": 3.41, "PBEsol": 3.18, "LAK": 3.6}, "work_of_separation_J_m2": {"r²SCAN": 1.8, "PBEsol": 1.77, "RPBE": 1.11}, "notes": ["On parting, 14 Cu of the leads moved by over 1 Å (up to 3.0), and the work includes whatever that rebuilding gains."]}}, "bonds_and_charges_in_r²SCAN": {"N": {"its_atoms": {"N": {"atoms": 7, "mean_bader_charge_e": -0.87}}, "their_neighbours": {"N-N": {"shortest_A": 2.71}, "N-Ir": {"shortest_A": 1.96, "within_2.54_A": {"for_each_atom": 4.0, "mean_A": 2.0}}}, "the_leads'_atoms_that_it_touches_beyond_that_range": {"Ir": {"atoms": 18, "mean_bader_charge_e": 0.35}}}, "the leads' deeper relaxed planes": {"lower Ir": {"Ir": {"atoms": 18, "mean_bader_charge_e": -0.02}}, "upper Ir": {"Ir": {"atoms": 18, "mean_bader_charge_e": 0.0}}}, "net_bader_charge_e_per_nm2": {"N": -10.5}}, "notes": ["From the bottom up, the repeat's layers of atoms around the N are 9 Ir / 9 Ir / 6 N / 1 N / 9 Ir / 9 Ir, with 2.3, 1.3, 0.7, 1.2 and 2.2 Å between their mean heights. One plane there is crossed by no bond of under 3.13 Å between the leads' atoms."], "structure": {"about": "The relaxed slab. Its first 18 atoms and its next 18 are perfect crystal, which the lower and the upper lead continue.", "cell_A": [[8.1564, 0.0, 0.0], [-4.0782, 7.0637, 0.0], [0.0, 0.0, 35.0]], "atoms_A": [["Ir", 2.719, 3.139, 8.72], ["Ir", 1.359, 5.494, 8.72], ["Ir", 4.078, 0.785, 8.72], ["Ir", 5.438, 3.139, 8.72], ["Ir", 4.078, 5.494, 8.72], ["Ir", 6.797, 0.785, 8.72], ["Ir", 0.0, 3.139, 8.72], ["Ir", -1.359, 5.494, 8.72], ["Ir", 1.359, 0.785, 8.72], ["Ir", 1.359, 3.924, 6.5], ["Ir", 0.0, 6.279, 6.5], ["Ir", 2.719, 1.57, 6.5], ["Ir", 4.078, 3.924, 6.5], ["Ir", 2.719, 6.279, 6.5], ["Ir", 5.438, 1.57, 6.5], ["Ir", -1.359, 3.924, 6.5], ["Ir", -2.719, 6.279, 6.5], ["Ir", 0.0, 1.57, 6.5], ["Ir", 2.717, 4.7, 25.314], ["Ir", 1.358, 7.054, 25.314], ["Ir", 4.077, 2.345, 25.314], ["Ir", -2.72, 4.7, 25.314], ["Ir", -4.08, 7.054, 25.314], ["Ir", -1.361, 2.345, 25.314], ["Ir", -0.002, 4.7, 25.314], ["Ir", -1.361, 7.054, 25.314], ["Ir", 1.358, 2.345, 25.314], ["Ir", 4.077, 3.915, 27.534], ["Ir", 2.717, 6.27, 27.534], ["Ir", 5.436, 1.56, 27.534], ["Ir", -1.361, 3.915, 27.534], ["Ir", -2.72, 6.27, 27.534], ["Ir", -0.002, 1.56, 27.534], ["Ir", 1.358, 3.915, 27.534], ["Ir", -0.002, 6.27, 27.534], ["Ir", 2.717, 1.56, 27.534], ["Ir", 6.822, 0.758, 15.431], ["Ir", 5.43, 3.169, 15.432], ["Ir", 4.078, 5.49, 15.429], ["Ir", 1.337, 0.756, 15.432], ["Ir", -0.001, 3.135, 15.439], ["Ir", -1.392, 5.484, 15.432], ["Ir", 4.079, 0.782, 15.484], ["Ir", 2.727, 3.169, 15.433], ["Ir", 1.391, 5.481, 15.433], ["Ir", 5.443, 1.571, 13.116], ["Ir", 4.078, 3.932, 13.159], ["Ir", 2.727, 6.272, 13.158], ["Ir", 0.0, 1.56, 13.127], ["Ir", -1.366, 3.927, 13.127], ["Ir", -2.729, 6.271, 13.158], ["Ir", 2.713, 1.572, 13.116], ["Ir", 1.366, 3.927, 13.126], ["Ir", 0.0, 6.27, 13.116], ["Ir", 4.078, 2.356, 10.949], ["Ir", 2.715, 4.706, 10.907], ["Ir", 5.439, -0.002, 10.949], ["Ir", -1.356, 2.355, 10.9], ["Ir", -2.716, 4.706, 10.908], ["Ir", -0.001, 0.003, 10.908], ["Ir", 1.355, 2.356, 10.9], ["Ir", 0.0, 4.703, 10.9], ["Ir", 2.716, -0.003, 10.949], ["Ir", 2.723, -0.003, 18.657], ["Ir", 1.355, 2.347, 18.663], ["Ir", -0.004, 4.701, 18.663], ["Ir", 5.432, -0.005, 18.655], ["Ir", 4.076, 2.344, 18.656], ["Ir", 2.714, 4.701, 18.666], ["Ir", -0.002, -0.003, 18.667], ["Ir", -1.358, 2.349, 18.663], ["Ir", -2.717, 4.7, 18.667], ["Ir", 0.002, 6.272, 20.885], ["Ir", 2.72, 1.565, 20.885], ["Ir", 1.35, 3.912, 20.889], ["Ir", 2.715, 6.274, 20.908], ["Ir", 5.437, 1.562, 20.885], ["Ir", 4.079, 3.913, 20.908], ["Ir", -2.715, 6.274, 20.909], ["Ir", 0.0, 1.572, 20.89], ["Ir", -1.351, 3.913, 20.89], ["Ir", 1.364, 5.486, 23.103], ["Ir", 4.077, 0.776, 23.114], ["Ir", 2.721, 3.135, 23.103], ["Ir", 4.078, 5.486, 23.128], ["Ir", 6.797, 0.772, 23.103], ["Ir", 5.433, 3.134, 23.103], ["Ir", -1.365, 5.487, 23.103], ["Ir", 1.357, 0.772, 23.103], ["Ir", 0.0, 3.132, 23.153], ["N", -0.001, 4.721, 16.679], ["N", 1.372, 2.342, 16.679], ["N", 4.079, 5.489, 17.42], ["N", 6.783, 2.343, 16.68], ["N", -1.424, 7.022, 16.699], ["N", 1.426, 7.022, 16.699], ["N", 4.079, 2.428, 16.699]]}, "run_times": ["r²SCAN relaxation of a bulk crystal, in our DFT code (1 atoms): 6 s on 8 vCPUs (AMD EPYC).", "r²SCAN relaxation of the bulk crystals on their common plane lattice, in our DFT code (1 atoms): 10 s on 8 vCPUs (AMD EPYC).", "search for the stack's forms with the learned potentials PET-MAD-XS and PET-MAD, 4 runs (97 atoms): 852 to 3,339 s each on 16 vCPUs (AMD EPYC).", "r²SCAN relaxation of the stack, in our DFT code, 13 runs (95 to 97 atoms): 14 to 35 s each on one H200.", "r²SCAN single point of a strained bulk crystal, in our DFT code (1 atoms): 11 s on 8 vCPUs (AMD EPYC).", "r²SCAN single point, in our DFT code, 5 runs (48 to 97 atoms): 37 to 64 s each on one H200.", "search for the weakest cut with the learned potentials PET-MAD-XS and PET-MAD, 2 runs (97 atoms): 162 to 293 s each on 16 vCPUs (AMD EPYC).", "r²SCAN relaxation of one of the parted halves, in our DFT code, 8 runs (48 to 49 atoms): 9 to 10 s each on one H200.", "PBEsol relaxation of a bulk crystal, in our DFT code (1 atoms): 5 s on 8 vCPUs (AMD EPYC).", "PBEsol single point, in our DFT code, 3 runs (48 to 97 atoms): 16 to 27 s each on one H200.", "RPBE relaxation of a bulk crystal, in our DFT code (1 atoms): 5 s on 8 vCPUs (AMD EPYC).", "RPBE single point, in our DFT code, 3 runs (48 to 97 atoms): 17 to 30 s each on one H200.", "r²SCAN transmission in our DFT code, 3 runs (186 to 187 atoms): 94 to 97 s each on one H200.", "PBEsol transmission in our DFT code (187 atoms): 76 s on one H200.", "LAK transmission in our DFT code (187 atoms): 101 s on one H200.", "PBEsol+SOC transmission in our DFT code (187 atoms): 394 s on one H200."]}